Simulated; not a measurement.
{"formula": "KCuPO4", "space_group": "Cmce", "property": "magnetic ground state among collinear orders", "method": {"name": "r²SCAN", "program": "dft", "known_error": "On insulators without a U in our tests, it told rightly whether a magnet has a net moment or is an antiferromagnet in 124 of 135, missed measured ordered moments by 0.4 μB on average, and gave an order to 9 of 22 that really have none. Its competing phases and elements may have used one too. Put on one zero, their energies agreed within 0.13 meV per atom in nine of ten, but about one magnetic run in fifty ended in another state."}, "notes": ["The moments are spins alone, and a site's is that within a sphere whose radius is about 0.4 of its atom's shortest bond.", "A label such as O3 counts that element's sites, in the structure's order."], "caution": "Some of these results are doubtful; see the notes after them.", "structure": {"cell": {"a": 7.022, "b": 6.51, "c": 17.834}, "sites": [["K", "8f", 0, 0.0137, 0.1715], ["Cu", "8c", 0.25, 0.25, 0], ["P", "8f", 0, 0.015, 0.3941], ["O", "8f", 0, 0.0969, 0.3156], ["O", "8f", 0, 0.1952, 0.4547], ["O", "16g", 0.1817, 0.1137, 0.5908]], "relaxed_in": "r²SCAN", "starting_structure": "a calculated one from the Materials Cloud three-dimensional crystals database, as copied in the data set Massive Atomic Diversity"}, "values": {"magnetic_order": "antiferromagnetic", "kind_of_order_is_decided_in_this_method": true, "net_moment_μB_per_formula_unit": 0.0, "site_moments_μB": {"Cu": [0.65, -0.65], "O3": [0.06, -0.06]}, "list_of_orders": [{"order": "the ground state's order (spins opposed in all of the Cu–Cu pairs at 3.27 Å, all at 3.50 Å and all at 8.93 Å)", "energy_meV_per_magnetic_atom": -37}, {"order": "spins opposed in all of the Cu–Cu pairs at 3.27 Å, all at 3.50 Å and none at 8.93 Å", "energy_meV_per_magnetic_atom": -37}, {"order": "spins opposed in all of the Cu–Cu pairs at 3.27 Å, all at 3.50 Å and half at 8.93 Å", "energy_meV_per_magnetic_atom": -37}, {"order": "spins opposed in none of the Cu–Cu pairs at 3.27 Å, all at 3.50 Å and all at 8.93 Å", "energy_meV_per_magnetic_atom": -35}, {"order": "parallel spins", "energy_meV_per_magnetic_atom": 0}]}, "ground_state": {"method": "r²SCAN", "program": "dft", "energy_above_hull_meV_per_atom": 0}, "notes_on_the_results": {"notes": ["By their coarse meshes of k-points, the list's energies can be several meV off.", "Spins are opposed in all of the Cu–Cu pairs at 3.26 Å and in all at 3.51 Å. The spins form alternating (111) layers, 2.3 Å apart.", "This is the lowest state found from 14 collinear starts. The list's distances and energies, per Cu, are from rougher runs with fewer k-points, on the structure relaxed from parallel spins. With the two compared states relaxed and with the full k-points, this state lies 38 meV per Cu below parallel spins. The list leaves out further states, from −35 up.", "Without a U, the gap in r²SCAN of a compound with moments on an open d shell can be several times too narrow."]}}